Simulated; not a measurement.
{"formula": "TiAu5Zn4", "space_group": "Pmmm", "property": "orbital make-up of the electronic states", "method": {"name": "r²SCAN, with Löwdin's projections of the states", "program": "our DFT code", "known_error": "In our tests on 61 crystals, our DFT code and VASP agreed within 0.05 eV on a centre and 1 point on a share nine times in ten, but another choice of orbitals often changes a share by 10 to 60% of itself, and typically moves a centre by 0.1 eV, or by 0.3 for an early metal's d and 0.7 for a metal's p."}, "notes": ["Our DFT code projects the states on free atoms' orbitals, made orthogonal by Löwdin's method, and our own script averages over energy, so counts and shares are approximate.", "A shell's centre is the mean energy of the middle 80% of its filled states, over all its element's atoms, and its marks are the means around their 10% and 90% points. Its count includes its share of the bonds, so a formally empty shell has one too.", "In our tests against measurement (in arXiv:1505.05245 and arXiv:2007.11150), r²SCAN put the d states of Zn and Cd 1.6 to 3.2 eV too high.", "Energies are from the Fermi level, and states are counted down to −12 eV, or −17 for Ti 3d and Zn 3d. A shell may have gaps between its marks, so its centre is a mean and needn't be a level. Weight in a distant band can pull a mark far out, and the centre too.", "Densities of states are of both spins, and are converged to about 5%, except beside narrow peaks and in dips. Those at the Fermi level are averaged over about 0.1 eV, so beside a steep edge they take in its tail.", "These states are calculated without spin–orbit coupling, which would split Au 5d.", "The remaining notes are on the crystal's structure and ground state.", "r²SCAN can give a metal moments that are too large, or that the real one lacks, and can choose the wrong order."], "caution": "Some of these results are doubtful; see the notes after them.", "structure": {"cell": {"a": 3.081, "b": 6.224, "c": 16.576}, "sites": [["Ti", "2m", 0, 0.2279, 0], ["Au", "1d", 0.5, 0, 0.5], ["Au", "1h", 0.5, 0.5, 0.5], ["Au", "2s", 0.5, 0, 0.1139], ["Au", "2s", 0.5, 0, 0.2989], ["Au", "2t", 0.5, 0.5, 0.0993], ["Au", "2t", 0.5, 0.5, 0.309], ["Zn", "4u", 0, 0.2429, 0.4018], ["Zn", "4u", 0, 0.2669, 0.2047]], "relaxed_in": "r²SCAN", "starting_structure": "a calculated one from the Alexandria database"}, "values": {"filled_shells": {"Ti 3d": {"electrons_per_atom": 2.9, "centre_eV": -1.88, "lower_mark_eV": -5.6, "upper_mark_eV": -0.3}, "Au 5d": {"electrons_per_atom": 9.7, "centre_eV": -5.14, "lower_mark_eV": -7.0, "upper_mark_eV": -3.7}, "Zn 3d": {"electrons_per_atom": 10.0, "centre_eV": -7.89, "lower_mark_eV": -8.3, "upper_mark_eV": -6.8}}, "states_at_the_fermi_level_per_eV_per_atom": 0.35, "mean_states_per_eV_per_atom_in_ranges_from_the_fermi_level": {"−1.5 to 0 eV": 0.37, "−0.3 to 0 eV": 0.34, "0 to 0.3 eV": 0.35, "0 to 1.5 eV": 0.38}, "shares_at_the_fermi_level_percent": {"Ti 3d": 35, "Au 5d": 11, "Zn 3d": 1, "the rest": 54}, "states_at_the_fermi_level_per_eV_per_atom_of_its_element": {"Ti 3d": 1.21, "Au 5d": 0.074, "Zn 3d": 0.005}}, "ground_state": {"method": "r²SCAN", "program": "our DFT code", "energy_above_hull_meV_per_atom": 15, "magnetic_order": "antiferromagnetic", "kind_of_order_is_decided_in_this_method": false}, "notes_on_the_results": {"notes": ["Within 1.5 eV of the Fermi level the density of states, per eV and atom and averaged over about 0.1 eV, is highest (0.50) at the upper end of that range. Within 1.5 eV of the Fermi level it is lowest (0.31) at +0.60 eV.", "The rest of the states lies in shells that aren't named, such as most elements' outer s, or in no orbital, as between the atoms. At the Fermi level it is so large that the named shells are a poor description. Most metals' empty p shells aren't projected on, so their neighbours' counts and shares take in part of that weight.", "The remaining notes are on the crystal's structure and ground state.", "The crystal's relaxation began in space group P4/mmm with 10 atoms in the primitive cell, and didn't keep that symmetry.", "The magnetic order is undecided, since the lowest states are too close to rank with confidence.", "Against the structure on which the magnetic orders were first compared, the lowest one's relaxation shifts atoms by up to 0.14 Å."]}, "run_times": {"this_property": ["Our DFT code, r²SCAN single point with density of states (40 atoms, 108 k-points, 504-point k-mesh for the density of states, spin-polarised): 6.7 min on 16 vCPUs (AMD EPYC)."]}}